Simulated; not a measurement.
{"title": "A matched pair for the selective deposition of HfO₂: Hf(NMe₂)₄, with nPrCOOH as the inhibitor, on Ru(0001) and on HfO₂", "precursor": "Hf(NMe₂)₄ [tetrakis(dimethylamido)hafnium]", "inhibitor": "nPrCOOH [butanoic acid]", "co-reactant": "H₂O [water]", "series": ["Selective deposition: Hf(NMe₂)₄ [tetrakis(dimethylamido)hafnium], after each inhibitor, on two surfaces. The first is bare Ru(0001), and the second is amorphous HfO₂ with 6.7 OH per nm²"], "method": "Plane-wave PAW DFT, on periodic slabs. Learned potentials quenched any glass and proposed the poses and paths, and r²SCAN+rVV10 refined the lowest, so it gives the structures, bond lengths and charges. The other functionals' energies are single points on those structures, with hybrids only where the slab has a gap. A lower pose or path may exist, and only a few sorts of first reaction were searched. On a layer those were up to three sorts at what is left of the surface, and one attack on the inhibitor.", "known_errors": "Such calculations failed our test of whether they predict a measured selectivity. A kinetic rule, which we fixed beforehand, turned their energies into a call of growth on one surface, on the other, or with no selectivity. It was right for 22 of 50 published cases (44%), where always saying “no selectivity” is right for 25. Of the 25 selective cases it got 6 and had 3 backwards, and it called 9 of the other 25 selective. Where all the functionals agreed it was right for 19 of 38. On 24 further cases it got 11, as does that same guess. This tests the slabs, the energies and that rule together, and says nothing of any one energy's accuracy. The simpler comparisons of rates that are given here weren't tested themselves, and neither they nor the methods' agreement should be read as a forecast of whether or where a film grows. Each surface is one small, ideal patch, which is taken to stay as it is. A rate is that of the most reactive site that was found, however scarce, so a face with few such sites can seem as reactive as one with many. Steps, grain boundaries, dirt, later reactions, the precursor's decomposition in the gas and the growth of nuclei are left out, so a ratio of first steps' rates isn't a film's selectivity. This method's transition states missed our check against measurements: r²SCAN+rVV10 put 18 of 19, mostly of small molecules on silicon and metals, lower against the gas than experiments do, and was off by 0.38 eV on average (76% of their mean size, or 3.7 decades in a rate at 250 °C), and rev-vdW-DF2 by 0.30 eV (59%). A second check judged r²SCAN+rVV10's mean errors by pass marks that we fixed beforehand. Its measurements are mostly of small molecules, and its desorptions mostly of weakly bound ones, near 200 K. The 55 free-energy barriers to desorption from metals were 22% off, mostly too high, which passes, but is no better than guessing one value for all (rev-vdW-DF2 was 30% off, mostly too low, and misses). Without Au and Ag r²SCAN+rVV10's error is 32%, which would miss. The 31 on bare oxides and graphite were 18% off, which passes (rev-vdW-DF2 was 29% off, and misses). The 20 prefactors of desorption were 1.5 decades off, mostly too high, which only just passes, but is no better than guessing one value for all. The 16 free-energy barriers to a first reaction on metals were 26% off, mostly too low, which misses (rev-vdW-DF2 was 26% off, mostly too low, and misses). The 14 free-energy barriers to a layer's decomposition on metals were 51% off, mostly too high, which misses, and is no better than guessing one value for all (rev-vdW-DF2 was 50% off, and misses). The worst was four times too high, in a perfect layer that left its fragments no free site, and 3 more layers gave no value. The 10 chances that a precursor reacts at a collision were 4.2 decades off, too high in 8, which misses, and is no better than guessing one value for all (rev-vdW-DF2 was 4.0 decades off, too high in 8, and misses). About half of those references are our estimates from the dose that saturates a face, whereas the calculation is for its best site. The 12 chances that H₂ or CH₄ reacts at a collision with a metal were 1.6 decades off, too high in 12, which passes (rev-vdW-DF2 was 1.0 decades off, too high in 10, and passes). The 43 full layers' densities were 27% off, which misses. On metals the outcome was right for 42 of 43 molecules that react on heating, and 18 of 27 that leave whole, which misses. Another 5 of its slowest cases hadn't ended. No rate was checked for a precursor of Mo, Ru or Hf, on a native oxide, or for any precursor on a layer.", "definitions": "Energies are electronic ones, in eV, with no zero-point term. A binding energy, a top and a reaction energy count from the surface and the molecule apart, and are negative where they lie lower. A reaction's top is its highest saddle, or what stands in for one, and its products may lie higher still. Its barrier is that top above the whole molecule's bound state, as it's given. No barrier was searched between that state and the gas or a path's start, so the desorption barrier is taken as the binding's size. A reaction's values are those of the site where its path was followed, and its product may lie lower at another. A table of the fastest reaction's rates takes each method's own fastest at each temperature. But on a layer each reaction's way in from the gas was followed too, and gives the top where it's the harder step. A layer's loss counts from the intact layer, with any co-reactant apart. It's that of one of the better-held molecules, so a weaker one may go sooner, and the last ones later. A method that has no value for it is given r²SCAN+rVV10's in the fates. Those and the uptakes are a freshly dosed layer's, before any co-reactant. A star marks what is bound to the surface, and ·H a molecule or ligand that has taken up a hydrogen.", "rates": {"about": "Rates are by transition-state theory, from each named method's energies on r²SCAN+rVV10's structures, with a value for each temperature. The spread is the range of the methods' logarithms. rev-vdW-DF2 and optB88-vdW are close kin, so their agreement shows little. Gases are ideal, with their translation, rigid rotation, symmetry number and spin. Calculated vibrations are r²SCAN+rVV10's harmonic ones, of the whole molecule and of the surface's light atoms that it engages. A small imaginary one counts as real, and any under 50 cm⁻¹ is raised to that. Estimated vibrations come from a rule of ours, which turns a gas's rigid motions into soft vibrations and is fitted to calculated ones, so their prefactors are only typical ones. On 919 calculated states, most of them outside that fit, it misses the free energy's thermal part by 12% on average (about 13-fold in a rate at 280 °C), and by far more with bulky ligands, so it's shifted to match a like calculated state where there is one. For a bulky precursor that is bonded or reacting on an insulator's layer, that shift instead comes from fits of ours to how tightly its structure is held, made on about 4,000 calculated states. With each face left out in turn, they miss those states' thermal part by 5% on average (about threefold in a rate at 250 °C). They're less sure in the most crowded states, and at a top that is no saddle. On a conductor's layer the same fits are used, and are less sure, since they were made on insulators. They're corrected there by half of their mean miss on the clean face, for that precursor or else for others. Every site is taken to cover 0.2 nm², to match the calculated one, to ignore its neighbours and to trap each molecule that strikes it while it's empty. Desorption follows from that by detailed balance. “At once” marks a constant over kT/h, about 10¹³ s⁻¹, where this theory fails and no spread is given. A reaction's rate is how fast an unreacted site is converted for good, if that were its only reaction. A product can fall back until its by-product leaves, or until a further step uses it up, which is assumed to take a second. Only the time that a site spends unreacted is counted, so a rate can exceed that step's. A reaction with no barrier, whose product lies below the bound molecule, is taken straight from the gas, with no wait as that molecule, so its rate is an upper limit. A layer's group that leaves as a molecule counts as lost only once it's in the gas. An H atom that splits off an arriving molecule on a metal is assumed not to return. The rate includes the wait for a molecule, so it can't exceed the collisions, and methods that all reach that limit may still differ on the barrier. Tunnelling, other conformers and a weakly bound molecule's free gliding are left out, so the spread isn't the whole error. These are single steps on an ideal face, and not rates of growth.", "celsius": [150, 250, 350], "pressures_Pa": {"precursor": 10, "inhibitor": 100, "co-reactant": 100}}, "surfaces": {"Ru(0001)": {"is": "bare Ru(0001)", "work_function_eV": {"r²SCAN+rVV10": 5.15}}, "HfO₂": {"is": "amorphous HfO₂ with 6.7 OH per nm²", "note": "This is one patch of 1.2 nm² of one glass, whose sites differ from each other and from other patches'.", "slab's_band_edges_from_the_vacuum_eV": {"r²SCAN+rVV10": {"highest_filled": -5.69, "lowest_empty": -1.4}, "HSE06-D3(BJ)": {"highest_filled": -6.39, "lowest_empty": -1.07}}}}, "precursor_on_the_clean_surfaces": {"Ru(0001)": {"cell": "1.01 nm², 64 atoms before the gas, 3×3 k-points and 510 eV", "doubts": ["Some of these results are doubtful; see the notes after them."], "whole_molecule": {"held_by": "3 bonds between its Hf and the face's Ru and 3 bonds between its N and the face's Ru", "shortest_distances_Å": {"its Hf to the face's Ru": 2.85, "its N to the face's Ru": 2.22}, "its_most_stretched_bond": "Hf–N, by 5%", "bader_charge_of_the_bound_molecule_e": 0.01, "binding_energy_eV": {"r²SCAN+rVV10": -4.0, "rev-vdW-DF2": -3.24, "optB88-vdW": -3.21, "spread": "0.79 eV (20%)"}, "vibrations": "calculated", "desorption": {"log10_rate_constant_per_second": {"r²SCAN+rVV10": [-23.9, -14.8, -8.6], "rev-vdW-DF2": [-14.8, -7.4, -2.5], "optB88-vdW": [-14.5, -7.2, -2.3], "spread": [9.4, 7.6, 6.3]}}}, "fastest_reaction_by_r²SCAN+rVV10_at_250_C": {"equation": "Hf(NMe₂)₄ → C₈H₂₃HfN₄* + H*, by C–H scission", "doubts": ["Some of these results are doubtful; see the notes after them."], "sort": "scission of one of its C–H bonds", "lengths_at_its_top_Å": {"C–H, parting": 1.52}, "bader_charge_of_the_gas's_atoms_at_its_end_e": -0.48, "reaction_energy_eV": {"r²SCAN+rVV10": -4.51, "rev-vdW-DF2": -3.7, "optB88-vdW": -3.55, "spread": "0.96 eV (21%)"}, "vibrations": "calculated", "notes_on_the_results": {"doubts": ["On its path the molecule comes near its periodic image, so the values include that contact."]}}, "other_reactions": [{"equation": "Hf(NMe₂)₄ → Hf(NMe₂)₃* + NMe₂*", "doubts": ["Some of these results are doubtful; see the notes after them."], "r²SCAN+rVV10": {"reaction_energy_eV": -3.94}, "notes_on_the_results": {"doubts": ["At 250 °C its product mostly falls back.", "On its path the molecule comes near its periodic image, so the values include that contact."]}}], "notes_on_the_results": {"doubts": ["The bound molecule comes within 2.8 Å of its periodic image, so its energy includes that contact."]}}, "HfO₂": {"cell": "1.19 nm², 105 atoms before the gas, 1×1 k-points and 540 eV", "doubts": ["Some of these results are doubtful; see the notes after them."], "whole_molecule": {"held_by": "1 bond between its Hf and the face's O, 1 bond between its N and the face's Hf and 1 hydrogen bond between its N and the face's H", "shortest_distances_Å": {"its Hf to the face's O": 2.13, "its N to the face's Hf": 2.33, "its N to the face's H": 1.88}, "its_most_stretched_bond": "Hf–N, by 11%", "bader_charge_of_the_bound_molecule_e": 0.07, "binding_energy_eV": {"r²SCAN+rVV10": -2.19, "rev-vdW-DF2": -1.83, "optB88-vdW": -2.14, "HSE06-D3(BJ)": -2.18, "ωB97M-V": -2.24, "spread": "0.41 eV (19%)"}, "vibrations": "calculated", "desorption": {"log10_rate_constant_per_second": {"r²SCAN+rVV10": [-2.5, 2.2, 5.5], "rev-vdW-DF2": [1.7, 5.7, 8.3], "optB88-vdW": [-1.9, 2.7, 5.9], "HSE06-D3(BJ)": [-2.4, 2.3, 5.5], "ωB97M-V": [-3.2, 1.7, 5.0], "spread": [4.9, 4.0, 3.3]}}}, "fastest_reaction_by_r²SCAN+rVV10_at_250_C": {"equation": "O–H* + Hf(NMe₂)₄ → O–Hf(NMe₂)₃* + HNMe₂", "doubts": ["Some of these results are doubtful; see the notes after them."], "sort": "exchange of its NMe₂ with the face's O–H", "lengths_at_its_top_Å": {"O–H, parting": 1.1, "H–N, forming": 1.5, "Hf–O, forming": 2.56}, "desorption_barrier_of_the_by_product_eV": {"r²SCAN+rVV10": 1.08, "rev-vdW-DF2": 0.94, "optB88-vdW": 1.08, "HSE06-D3(BJ)": 0.92, "ωB97M-V": 1.17, "spread": "0.25 eV (23%)"}, "vibrations": "calculated and estimated", "notes_on_the_results": {"doubts": ["Another proposed path, which might be lower, came to nothing in DFT."]}}, "other_reactions": [{"equation": "Hf(NMe₂)₄ → HfC₈H₂₄N₄(H)*, with what it took from the face in brackets", "no_result": "DFT followed it, but its top, its product or its rate was unsound, so its values are left out. As calculated it wasn't clearly faster than those that are given, though it might be."}, {"equation": "Hf(NMe₂)₄ → Hf(NMe₂)₃* + NMe₂*", "no_result": "DFT followed it, but its top, its product or its rate was unsound, so its values are left out. As calculated it wasn't clearly faster than those that are given, though it might be."}], "notes_on_the_results": {"doubts": ["The face has rearranged under the bound molecule, in that 1 of its Hf–O bonds parted. The binding includes that, and no barrier to it was searched for."]}}}, "inhibitor_on_the_clean_surfaces": {"Ru(0001)": {"cell": "1.01 nm², 64 atoms before the gas, 3×3 k-points and 540 eV", "whole_molecule": {"held_by": "1 bond between its O and the face's Ru", "shortest_distances_Å": {"its O to the face's Ru": 2.14}, "its_most_stretched_bond": "O–H, by 4%", "bader_charge_of_the_bound_molecule_e": -0.05, "binding_energy_eV": {"r²SCAN+rVV10": -1.27, "rev-vdW-DF2": -1.04, "optB88-vdW": -1.12, "spread": "0.23 eV (18%)"}, "vibrations": "calculated", "desorption": {"log10_prefactor_per_second_at_250_C": 17.3, "log10_rate_constant_per_second": {"r²SCAN+rVV10": [2.9, 5.7, 7.5], "rev-vdW-DF2": [5.6, 7.9, 9.4], "optB88-vdW": [4.7, 7.2, 8.8], "spread": [2.7, 2.2, 1.9]}}}, "fastest_reaction_by_r²SCAN+rVV10_at_250_C": {"equation": "nPrCOOH → C₄H₇O₂* + H*, by C–H scission", "doubts": ["Some of these results are doubtful; see the notes after them."], "sort": "scission of one of its C–H bonds", "lengths_at_its_top_Å": {"C–H, parting": 1.44}, "bader_charge_of_the_gas's_atoms_at_its_end_e": -0.74, "reaction_energy_eV": {"r²SCAN+rVV10": -1.86, "rev-vdW-DF2": -1.42, "optB88-vdW": -1.34, "spread": "0.52 eV (28%)"}, "vibrations": "calculated", "log10_prefactor_per_second_at_250_C": 12.0, "notes_on_the_results": {"doubts": ["Its reaction energy is that of a lower form of the product, to which no way was calculated."]}}, "other_reactions": [{"equation": "nPrCOOH → C₄H₇O₂* + H*, by O–H scission", "doubts": ["Some of these results are doubtful; see the notes after them."], "r²SCAN+rVV10": {"reaction_energy_eV": -2.39}, "notes_on_the_results": {"doubts": ["Its reaction energy is that of a lower form of the product, to which no way was calculated."]}}]}, "HfO₂": {"cell": "1.19 nm², 105 atoms before the gas, 1×1 k-points and 540 eV", "whole_molecule": {"held_by": "1 bond between its O and the face's Hf and 1 hydrogen bond between its H and the face's O", "shortest_distances_Å": {"its O to the face's Hf": 2.34, "its H to the face's O": 1.56}, "its_most_stretched_bond": "O–H, by 6%", "bader_charge_of_the_bound_molecule_e": -0.04, "binding_energy_eV": {"r²SCAN+rVV10": -1.59, "rev-vdW-DF2": -1.33, "optB88-vdW": -1.56, "HSE06-D3(BJ)": -1.6, "ωB97M-V": -1.61, "spread": "0.28 eV (18%)"}, "vibrations": "calculated", "desorption": {"log10_prefactor_per_second_at_250_C": 18.4, "log10_rate_constant_per_second": {"r²SCAN+rVV10": [0.3, 3.8, 6.1], "rev-vdW-DF2": [3.4, 6.3, 8.2], "optB88-vdW": [0.7, 4.1, 6.4], "HSE06-D3(BJ)": [0.3, 3.7, 6.1], "ωB97M-V": [0.0, 3.6, 6.0], "spread": [3.4, 2.7, 2.2]}}}, "fastest_reaction_by_r²SCAN+rVV10_at_250_C": {"equation": "OH* + nPrCOOH → C₄H₇O₂* + H₂O (one of its paths)", "sort": "condensation of its O–H with the face's O–H group", "lengths_at_its_top_Å": {"O–H, parting": 1.16, "H–O, forming": 1.25, "Hf–O, forming": 2.23}, "reaction_energy_with_the_by_product_in_the_gas_eV": {"r²SCAN+rVV10": -0.79, "rev-vdW-DF2": -0.65, "optB88-vdW": -0.81, "HSE06-D3(BJ)": -0.81, "ωB97M-V": -0.81, "spread": "0.16 eV (20%)"}, "desorption_barrier_of_the_by_product_eV": {"r²SCAN+rVV10": 0.65, "rev-vdW-DF2": 0.52, "optB88-vdW": 0.56, "HSE06-D3(BJ)": 0.63, "ωB97M-V": 0.56, "spread": "0.13 eV (20%)"}, "vibrations": "calculated and estimated", "log10_prefactor_per_second_at_250_C": 13.0}, "other_reactions": [{"equation": "nPrCOOH → C₄H₇O₂* + H*, by O–H scission", "r²SCAN+rVV10": {"reaction_energy_eV": -1.73}, "notes_on_the_results": {"doubts": ["No barrier was found.", "At 250 °C its product mostly falls back."]}}, {"equation": "OH* + nPrCOOH → C₄H₇O₂* + H₂O (one of its paths)", "r²SCAN+rVV10": {"reaction_energy_with_the_by_product_in_the_gas_eV": -0.45}, "notes_on_the_results": {"doubts": ["No barrier was found."]}}]}}, "inhibitor_layers": {"Ru(0001)": {"form": "a layer of C₄H₇O₂ from nPrCOOH, held by O–Ru bonds (nPrCOOH → C₄H₇O₂* + ½ H₂)", "molecules_in_the_cell": 10, "molecules_per_nm2": 6.3, "height_Å": 6.6, "bonds_to_the_face": {"O–Ru": {"for_each_molecule": 2.0, "mean_Å": 2.09}}, "share_of_the_face_hidden_from_above": 1.0, "widest_opening_from_above_Å": 0.0, "widest_opening_with_one_missing_Å": 1.8, "energy_of_adding_the_first_eV": {"r²SCAN+rVV10": -1.7, "rev-vdW-DF2": -1.46, "optB88-vdW": -1.58, "spread": "0.24 eV (14%)"}, "loss_by_heat": {"equation": "C₄H₇O₂* → C₄H₇O* + O*", "doubts": ["An acid's layer on a metal may also decompose by C–H scission, which wasn't searched, and so may go far sooner than this.", "Some of these results are doubtful; see the notes after them."], "reaction_energy_eV": {"r²SCAN+rVV10": 1.13, "rev-vdW-DF2": 0.97, "optB88-vdW": 1.03, "spread": "0.16 eV (14%)"}, "vibrations": "calculated and estimated", "log10_rate_of_crossing_its_top_per_molecule_per_second": {"r²SCAN+rVV10": [-4.8, -1.4, 1.0], "rev-vdW-DF2": [-2.0, 0.9, 2.9], "optB88-vdW": [-3.1, 0.0, 2.1], "spread": [2.8, 2.3, 1.9]}, "notes_on_the_results": {"doubts": ["By r²SCAN+rVV10 at 250 °C its product mostly falls back, so its rate of crossing is an upper limit on its decomposing by this path.", "In C₄H₇O₂* → C₄H₇O* + O* nothing was followed to the gas. Its products lie where the path ended, which may be far above their lowest places. So the molecule may decompose nearly as fast as it crosses that top."]}}, "loss_by_H₂O": {"equation": "C₄H₇O₂* + H₂O → nPrCOOH + OH*", "doubts": ["Some of these results are doubtful; see the notes after them."], "note": "In r²SCAN+rVV10 its top is crossed far faster than this, and the rate is set by the escape of what leaves.", "reaction_energy_with_the_by_product_adsorbed_eV": {"r²SCAN+rVV10": 0.16, "rev-vdW-DF2": 0.29, "optB88-vdW": 0.29, "spread": "0.13 eV (81%)"}, "reaction_energy_with_the_by_product_in_the_gas_eV": {"r²SCAN+rVV10": 1.67, "rev-vdW-DF2": 1.31, "optB88-vdW": 1.53, "spread": "0.36 eV (22%)"}, "vibrations": "calculated", "log10_rate_per_molecule_per_second": {"r²SCAN+rVV10": [-11.0, -7.2, -4.7], "rev-vdW-DF2": [-6.7, -3.8, -2.1], "optB88-vdW": [-9.3, -5.9, -3.6], "spread": [4.3, 3.4, 2.6]}, "notes_on_the_results": {"doubts": ["Its saddle is very loose, or another motion's.", "This is of H₂O's binding. The face has rearranged under the bound molecule, in that 1 of its Ru–O bonds parted. The binding includes that, and no barrier to it was searched for."]}}}, "HfO₂": {"form": "a layer of C₄H₇O₂ from nPrCOOH, held by O–Hf bonds, in place of some of the face's OH (nPrCOOH + OH* → C₄H₇O₂* + H₂O)", "molecules_in_the_cell": 6, "molecules_per_nm2": 5.0, "height_Å": 4.4, "bonds_to_the_face": {"O–Hf": {"for_each_molecule": 2.2, "mean_Å": 2.21}, "C–Hf": {"for_each_molecule": 0.2, "mean_Å": 2.71}}, "share_of_the_face_hidden_from_above": 0.97, "widest_opening_from_above_Å": 0.7, "widest_opening_with_one_missing_Å": 3.1, "face's_protons_left_in_the_cell": {"O–H": 2}, "energy_of_adding_the_first_eV": {"r²SCAN+rVV10": -0.86, "rev-vdW-DF2": -0.7, "optB88-vdW": -0.86, "HSE06-D3(BJ)": -0.89, "ωB97M-V": -0.9, "spread": "0.20 eV (23%)"}, "loss_by_heat": {"equation": "C₄H₇O₂* + H* → nPrCOOH", "doubts": ["The step C₄H₇O₂* + H* → nPrCOOH uses up a cell's 2 remaining acidic H, so by itself it can take at most 2 of its 6 molecules, and only thins the layer.", "The step C₄H₇O₂* + H* → C₃H₈ + CO₂* uses up a cell's 2 remaining acidic H, so by itself it can take at most 2 of its 6 molecules, and only thins the layer.", "Some of these results are doubtful; see the notes after them."], "note": "In r²SCAN+rVV10 its top is crossed far faster than this, and the rate is set by the escape of what leaves.", "reaction_energy_with_the_by_product_adsorbed_eV": {"r²SCAN+rVV10": 1.4, "rev-vdW-DF2": 1.29, "optB88-vdW": 1.3, "HSE06-D3(BJ)": 1.46, "ωB97M-V": 1.47, "spread": "0.18 eV (13%)"}, "reaction_energy_with_the_by_product_in_the_gas_eV": {"r²SCAN+rVV10": 2.61, "rev-vdW-DF2": 2.27, "optB88-vdW": 2.64, "HSE06-D3(BJ)": 2.59, "ωB97M-V": 2.78, "spread": "0.51 eV (20%)"}, "vibrations": "calculated", "log10_rate_per_molecule_per_second": {"r²SCAN+rVV10": [-11.0, -5.2, -1.3], "rev-vdW-DF2": [-7.0, -2.0, 1.4], "optB88-vdW": [-11.4, -5.6, -1.6], "HSE06-D3(BJ)": [-10.9, -5.1, -1.2], "ωB97M-V": [-13.1, -6.9, -2.7], "spread": [6.1, 4.9, 4.1]}, "notes_on_the_results": {"doubts": ["The layer is crowded, in that its weakest molecule gains 0.7 eV less than a lone one in r²SCAN+rVV10. Any one molecule's loss can relieve that, so a fast loss may only thin the layer."]}}}}, "precursor_on_a_full_layer": {"Ru(0001)": {"note": "These take the layer as given, though r²SCAN+rVV10 doesn't show it to stay at 350 °C.", "whole_molecule": {"held_by": "no bond or hydrogen bond, going by distances", "shortest_distances_Å": {"its H to an inhibitor's H": 2.13}, "height_of_its_Hf_above_the_undisturbed_layer's_highest_heavy_atom_Å": 3.9, "bader_charge_of_the_bound_molecule_e": 0.01, "binding_energy_eV": {"r²SCAN+rVV10": -0.57, "rev-vdW-DF2": -0.48, "optB88-vdW": -0.76, "spread": "0.28 eV (49%)"}, "vibrations": "estimated", "desorption": {"log10_rate_constant_per_second": {"r²SCAN+rVV10": ["at once", "at once", "at once"], "rev-vdW-DF2": ["at once", "at once", "at once"], "optB88-vdW": [11.4, 12.9, "at once"]}}}}, "HfO₂": {"cell": "1.19 nm², with 171 atoms in the slab and its layer, 1×1 k-points and a cutoff of 540 eV", "not_searched": ["The clean face's reaction Hf(NMe₂)₄ → Hf(NMe₂)₃* + NMe₂* wasn't searched here."], "whole_molecule": {"held_by": "no bond or hydrogen bond, going by distances", "shortest_distances_Å": {"its H to an inhibitor's H": 2.31}, "height_of_its_Hf_above_the_undisturbed_layer's_highest_heavy_atom_Å": 2.3, "bader_charge_of_the_bound_molecule_e": 0.02, "binding_energy_eV": {"r²SCAN+rVV10": -0.7, "rev-vdW-DF2": -0.63, "optB88-vdW": -0.97, "HSE06-D3(BJ)": -0.72, "ωB97M-V": -0.81, "spread": "0.34 eV (49%)"}, "vibrations": "estimated", "desorption": {"log10_rate_constant_per_second": {"r²SCAN+rVV10": [12.1, "at once", "at once"], "rev-vdW-DF2": ["at once", "at once", "at once"], "optB88-vdW": [8.9, 10.9, 12.2], "HSE06-D3(BJ)": [11.8, "at once", "at once"], "ωB97M-V": [10.8, 12.4, "at once"]}}}, "other_reactions": [{"equation": "Hf(NMe₂)₄ → HfC₈H₂₄N₄(H)*, with what it took from the face in brackets", "doubts": ["Its way in between the inhibitors wasn't followed all the way from the gas, and may have a higher point.", "Some of these results are doubtful; see the notes after them."], "r²SCAN+rVV10": {"reaction_energy_eV": 2.33}, "notes_on_the_results": {"doubts": ["At 250 °C its product mostly falls back.", "Its saddle wasn't followed down to the reactants and the products.", "Its product has a HfC₈H₂₅N₄ with no bond to the face or the layer. Whether that would stay wasn't calculated.", "The search drew one of the face's own O atoms 2.4 Å up, and the energies include that. No barrier to that was calculated.", "Other bonds changed too, or an inhibitor was pushed up, and the energies include that."]}}]}}, "precursor_on_a_layer_with_one_molecule_missing": {"Ru(0001)": {"note": "These take the layer as given, though r²SCAN+rVV10 doesn't show it to stay at 350 °C.", "whole_molecule": {"held_by": "no bond or hydrogen bond, going by distances", "shortest_distances_Å": {"its H to an inhibitor's H": 2.25}, "height_of_its_Hf_above_the_undisturbed_layer's_highest_heavy_atom_Å": 3.8, "bader_charge_of_the_bound_molecule_e": 0.01, "binding_energy_eV": {"r²SCAN+rVV10": -0.61, "rev-vdW-DF2": -0.49, "optB88-vdW": -0.77, "spread": "0.28 eV (46%)"}, "vibrations": "estimated", "desorption": {"log10_rate_constant_per_second": {"r²SCAN+rVV10": ["at once", "at once", "at once"], "rev-vdW-DF2": ["at once", "at once", "at once"], "optB88-vdW": [11.3, 12.8, "at once"]}}}, "fastest_reaction_by_r²SCAN+rVV10_at_250_C": {"equation": "Hf(NMe₂)₄ → C₈H₂₃HfN₄* + H*, by C–H scission", "doubts": ["Some of these results are doubtful; see the notes after them."], "sort": "scission of one of its C–H bonds", "lengths_at_its_top_Å": {"C–H, parting": 2.21}, "reaction_energy_eV": {"r²SCAN+rVV10": 0.5, "rev-vdW-DF2": 0.89, "optB88-vdW": 0.58, "spread": "0.39 eV (78%)"}, "vibrations": "estimated", "log10_prefactor_per_second_at_250_C": 9.6, "notes_on_the_results": {"doubts": ["Its product has a HfC₈H₂₃N₄ with no bond to the face or the layer. Whether that would stay wasn't calculated."]}}}, "HfO₂": {"cell": "1.19 nm², with 160 atoms in the slab and its layer, 1×1 k-points and a cutoff of 540 eV", "not_searched": ["The clean face's reaction Hf(NMe₂)₄ → Hf(NMe₂)₃* + NMe₂* wasn't searched here."], "whole_molecule": {"held_by": "no bond or hydrogen bond, going by distances", "shortest_distances_Å": {"its H to an inhibitor's H": 2.11}, "height_of_its_Hf_above_the_undisturbed_layer's_highest_heavy_atom_Å": 1.0, "bader_charge_of_the_bound_molecule_e": 0.01, "binding_energy_eV": {"r²SCAN+rVV10": -0.86, "rev-vdW-DF2": -0.72, "optB88-vdW": -1.14, "HSE06-D3(BJ)": -0.9, "ωB97M-V": -1.0, "spread": "0.42 eV (49%)"}, "vibrations": "estimated", "desorption": {"log10_prefactor_per_second_at_250_C": 19.1, "log10_rate_constant_per_second": {"r²SCAN+rVV10": [10.2, 11.9, 13.0], "rev-vdW-DF2": [11.9, "at once", "at once"], "optB88-vdW": [6.8, 9.2, 10.8], "HSE06-D3(BJ)": [9.8, 11.6, 12.8], "ωB97M-V": [8.5, 10.6, 11.9], "spread": [5.1, null, null]}}}, "fastest_reaction_by_r²SCAN+rVV10_at_250_C": {"equation": "O–H* + Hf(NMe₂)₄ → O–Hf(NMe₂)₃* + HNMe₂", "doubts": ["Some of these results are doubtful; see the notes after them."], "sort": "exchange of its NMe₂ with the face's O–H", "lengths_at_its_top_Å": {"O–H, parting": 1.14, "H–N, forming": 1.4, "Hf–O, forming": 2.19}, "reaction_energy_with_the_by_product_in_the_gas_eV": {"r²SCAN+rVV10": -0.22, "rev-vdW-DF2": -0.1, "optB88-vdW": -0.49, "HSE06-D3(BJ)": -0.25, "ωB97M-V": -0.36, "spread": "0.39 eV (177%)"}, "desorption_barrier_of_the_by_product_eV": {"r²SCAN+rVV10": 0.54, "rev-vdW-DF2": 0.29, "optB88-vdW": 0.48, "HSE06-D3(BJ)": 0.32, "ωB97M-V": 0.68, "spread": "0.39 eV (72%)"}, "vibrations": "calculated and estimated", "log10_prefactor_per_second_at_250_C": 9.2, "notes_on_the_results": {"doubts": ["Its saddle wasn't followed down to the reactants and the products.", "The search drew one of the face's own O atoms 2.5 Å up, and the energies include that. No barrier to that was calculated.", "The search drew one of the face's own O atoms 2.4 Å up in the products, and the energies include that. No barrier to that was calculated.", "Other bonds changed too, or an inhibitor was pushed up, and the energies include that."]}}, "other_reactions": [{"equation": "Hf(NMe₂)₄ → HfC₈H₂₄N₄(H)*, with what it took from the face in brackets", "doubts": ["Some of these results are doubtful; see the notes after them."], "r²SCAN+rVV10": {"reaction_energy_eV": -0.06}, "notes_on_the_results": {"doubts": ["At 250 °C its product mostly falls back.", "Its product has a HfC₈H₂₅N₄ with no bond to the face or the layer. Whether that would stay wasn't calculated.", "Other bonds changed too, or an inhibitor was pushed up, and the energies include that."]}}]}}, "comparison": {"about": "These are calculated steps on ideal slabs, and no forecast of whether or where a film grows, even where the methods agree. A rule that we built on such steps called 22 of 50 published cases of selective deposition rightly (44%), where always saying “no selectivity” gets 25. What follows comes from the same states as the rates above. The precursor's uptake is how often an empty site gains it for at least a second. Where the bound molecule stays that long, every collision is assumed to count, less any that a calculated saddle before that state turns back. Otherwise it's the collisions times the chance of its likeliest reaction that leaves its central atom there. It has a range where a product can fall back or carry that atom off, or where the whole molecule, if it ignored its neighbours, would fill most sites but leaves within a second, as the further step that uses that state up takes a second or no time. Where r²SCAN+rVV10 has a by-product leave within that second, its calculated exit is the further step, and gives no range. By our own criterion the inhibitor stays where a lone molecule takes the layer's form within 100 s at 100 Pa, and then can't return to the gas within a second. A form that loses an H to a metal, or an acidic one to a bare metallic nitride's N or a metal's adsorbed O (whose hop to the metal is assumed), stays instead unless it's over 0.2 eV uphill in free energy, with that H adsorbed or gone as H₂ at 0.1 Pa, and always where we lack the H's energy. The layer is then taken to be complete, unless heat removes one of its molecules, or takes one over the top of a scission on a metal (other than a β hydrogen's), within a second, which may only thin it, and the precursor then has no rate. Nor has it where a form that wouldn't last crosses such a top, or loses one of two fragments other than H, sooner than it returns to the gas. Otherwise, where no form stays the surface is taken to be clean, though a few molecules may still break there, and where only another form does, whose layer wasn't calculated, the precursor has no rate. A layer is full by our own cut-off on what a further molecule gains, and a missing molecule's site is as it was before the inhibitor came. Further bonds, cross-links and reactions of a molecule's leftover ligands are left out, and only a few sorts of loss were searched. A form that has given off a by-product is assumed not to return, though on a hydroxylated oxide it might, by taking a neighbouring OH's proton.", "the_inhibitor's_fate": {"Ru(0001)": {"note": "These leave out a possible way of decomposing, which wasn't searched.", "r²SCAN+rVV10": ["stays", "stays", "thins or decomposes"], "rev-vdW-DF2": ["stays", "thins or decomposes", "thins or decomposes"], "optB88-vdW": ["stays", "thins or decomposes", "thins or decomposes"]}, "HfO₂": {"r²SCAN+rVV10": ["stays", "stays", "stays"], "rev-vdW-DF2": ["stays", "stays", "is thinned by heat"], "optB88-vdW": ["stays", "stays", "stays"], "HSE06-D3(BJ)": ["stays", "stays", "stays"], "ωB97M-V": ["stays", "stays", "stays"]}}, "log10_of_the_precursor's_uptake_on_Ru(0001)_over_that_on_HfO₂": {"without the inhibitor": {"r²SCAN+rVV10": [0.0, 0.0, 0.0], "rev-vdW-DF2": [0.0, 0.0, 0.2], "optB88-vdW": [0.0, 0.0, 0.0], "spread": [0.0, 0.0, 0.2]}}, "at_250_C": {"the inhibitor": "By r²SCAN+rVV10, on Ru(0001) the inhibitor stays, and on HfO₂ it stays. On Ru(0001) heat breaks up a better-held molecule of the layer in very roughly 10^1 s (C₄H₇O₂* → C₄H₇O* + O*, +1.1 eV), though its fragments lie so high, where its path ended, that they would nearly always rejoin. What that leaves can differ from the calculated gap. On Ru(0001) the layer may decompose far sooner than calculated, by a scission that wasn't searched. On HfO₂ no rate is given for the layer's loss by H₂O. By rev-vdW-DF2 and optB88-vdW, on Ru(0001) it thins or decomposes. The film's own surface is like HfO₂, so in this model further doses of the inhibitor would fare on the film as they do there.", "without the inhibitor": "By r²SCAN+rVV10, on Ru(0001) the precursor binds by 4.0 eV and stays, and is assumed to be taken up at every collision, which is an upper limit, as any barrier on its way in is left out. On HfO₂ the precursor is taken up by reacting (O–H* + Hf(NMe₂)₄ → O–Hf(NMe₂)₃* + HNMe₂), at about 10^4 s⁻¹. Its calculated uptake is within tenfold on the two by all 3 methods. It's over 1 s⁻¹ on both by all 3 methods."}}, "run_times": {"about": "Measured hours of all the calculations that this pair draws on, most of which other records share. A card is a GPU.", "programs": ["dft", "dft", "PET-MAD-S 1.6.0", "dft-python", "simple-dftd3 1.7"], "r²SCAN+rVV10": {"core_hours": 2582.18}, "rev-vdW-DF2": {"core_hours": 378.25}, "optB88-vdW": {"core_hours": 411.12}, "HSE06-D3(BJ)": {"core_hours": 224.66, "card_hours": 0.09}, "ωB97M-V": {"core_hours": 660.13, "card_hours": 0.21}, "searches, and other runs": {"core_hours": 1387.97, "card_hours": 0.36}}}